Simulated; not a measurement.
{"material": "amorphous Ga₀.₆Ge₀.₄O₁.₇ on GaN", "family": "amorphous insulators on GaN and silicon carbide", "design": {"channel": "GaN", "host": "Ga", "guest": "Ge", "share": 0.4, "nitrogen": 0}, "what": "one periodic stack of amorphous Ga₀.₆Ge₀.₄O₁.₇ and GaN(0001), with two interfaces", "formula": "Ga148Ge19H18N120O89", "method": "Quenched from the melt with the learned potential PET-MAD, and partly relaxed in r²SCAN with the channel's inner planes held. The barriers use this stack's line-up, HSE06 edges for the channel, and dielectric-dependent PBE0 edges for the vibrating glass. The channel is two mirrored halves, whose backs are capped with hydrogen and face each other across a gap.", "check_against_measurements": {"summary": "Barriers for holes were compared with 18 photoemission values from three groups, mostly of simple oxides on GaN. A change of insulator within one group's values was 0.63 eV off, against 1.03 eV for predicting no change, but among the metal oxides alone it was hardly better than predicting no change. Barriers for electrons failed the same check (1.6 eV off, no better than no change), and oxynitrides, the interface's own dipole and the other properties are unchecked.", "properties": {"barrier for holes": {"bar": "missed, with an error in a change of 0.63 eV, where 0.5 was allowed and predicting no change gives 1.03", "least_change_taken_as_resolved": "0.65 eV"}}, "failed": {"barrier for electrons": "an error in a change of 1.63 eV, against a bar of 0.50 and 1.60 for predicting no change"}}, "known_limit": "Against 12 measured cases on GaN and SiC, ten of this method's conduction edges were within about 0.8 eV, as often high as low. MgO's was about 3 eV too low, and that of an oxide of Al and Ti 1.5 eV too high. So a change in the barrier for electrons between insulators was no better than predicting none.", "caveats": ["By our own rule, a cell is partly crystallised if its cations' strongest Bragg peak is over half a perfect crystal's. Glassy ones have 0.15 to 0.4 of it, and some lie between.", "The hybrid's gaps of these glasses can miss those of real films by about 2 eV either way. Silica's is 9.9 eV against a measured 8.9 (Afanas'ev and Stesmans, 2000), and MgO's barriers on GaN are 2.3 eV for holes and 0.1 for electrons, against a measured 1.2 and 2.8 (Supardan and colleagues, 2019)."], "against_photoemission": "This very pair wasn't compared. In the check's Ga₂O₃ on GaN, the insulator's conduction edge over the channel's valence edge is 0.38 eV below one group's measured value, and the barrier for holes is within 0.1 eV of one group's measured value. This design may miss by another amount.", "quench_ps": 13.8, "partly_crystallised": false, "strongest_bragg_peak_of_the_cations": 0.177, "barriers_ev": {"electrons": 1.061, "holes": 1.462}, "r2scan_gap_at_one_k_point_ev": 2.107, "largest_force_left_ev_angstrom": 0.216, "structure_from_learned_potential": {"lattice_angstrom": [[9.567, 5.524, 0.0], [-9.567, 5.524, 0.0], [0.0, 0.0, 48.92]], "sites_fractional": [["Ga", 0.9919, 0.4964, 0.5715], ["Ga", 0.167, 0.8299, 0.5705], ["Ga", 0.9995, 0.9985, 0.5739], ["Ga", 0.1697, 0.3376, 0.5721], ["Ga", 0.3315, 0.6664, 0.5698], ["Ga", 0.3332, 0.1663, 0.5727], ["Ga", 0.4978, 0.5067, 0.5742], ["Ga", 0.6689, 0.8351, 0.5745], ["Ga", 0.5014, 0.999, 0.5724], ["Ga", 0.6648, 0.3337, 0.5749], ["Ga", 0.8256, 0.6603, 0.5749], ["Ga", 0.8354, 0.1665, 0.5761], ["N", 0.1608, 0.6621, 0.5586], ["N", 0.3349, 0.0, 0.5596], ["N", 0.1665, 0.1671, 0.5605], ["N", 0.3328, 0.4995, 0.5588], ["N", 0.5014, 0.8325, 0.5597], ["N", 0.4992, 0.3369, 0.5621], ["N", 0.6656, 0.6666, 0.5603], ["N", 0.8362, 0.0031, 0.5609], ["N", 0.6704, 0.1701, 0.5614], ["N", 0.8262, 0.4974, 0.5598], ["N", 0.9952, 0.8292, 0.5617], ["N", 1.0, 0.3329, 0.5607], ["Ga", 0.1656, 0.6657, 0.5193], ["Ga", 0.3342, 0.0003, 0.5199], ["Ga", 0.1664, 0.1665, 0.5204], ["Ga", 0.3336, 0.4993, 0.5196], ["Ga", 0.5012, 0.8335, 0.5201], ["Ga", 0.5006, 0.3346, 0.5212], ["Ga", 0.6666, 0.6668, 0.5208], ["Ga", 0.8335, 0.0008, 0.521], ["Ga", 0.6684, 0.1681, 0.5211], ["Ga", 0.8317, 0.4999, 0.5203], ["Ga", 0.998, 0.8325, 0.5208], ["Ga", 0.9995, 0.3325, 0.5206], ["N", 0.0, 0.5, 0.5074], ["N", 0.1667, 0.8333, 0.5074], ["N", 0.0, 0.0, 0.5074], ["N", 0.1667, 0.3333, 0.5074], ["N", 0.3333, 0.6667, 0.5074], ["N", 0.3333, 0.1667, 0.5074], ["N", 0.5, 0.5, 0.5074], ["N", 0.6667, 0.8333, 0.5074], ["N", 0.5, 0.0, 0.5074], ["N", 0.6667, 0.3333, 0.5074], ["N", 0.8333, 0.6667, 0.5074], ["N", 0.8333, 0.1667, 0.5074], ["Ga", 0.0, 0.5, 0.4674], ["Ga", 0.1667, 0.8333, 0.4674], ["Ga", 0.0, 0.0, 0.4674], ["Ga", 0.1667, 0.3333, 0.4674], ["Ga", 0.3333, 0.6667, 0.4674], ["Ga", 0.3333, 0.1667, 0.4674], ["Ga", 0.5, 0.5, 0.4674], ["Ga", 0.6667, 0.8333, 0.4674], ["Ga", 0.5, 0.0, 0.4674], ["Ga", 0.6667, 0.3333, 0.4674], ["Ga", 0.8333, 0.6667, 0.4674], ["Ga", 0.8333, 0.1667, 0.4674], ["N", 0.1667, 0.6667, 0.4543], ["N", 0.3333, 1.0, 0.4543], ["N", 0.1667, 0.1667, 0.4543], ["N", 0.3333, 0.5, 0.4543], ["N", 0.5, 0.8333, 0.4543], ["N", 0.5, 0.3333, 0.4543], ["N", 0.6667, 0.6667, 0.4543], ["N", 0.8333, 1.0, 0.4543], ["N", 0.6667, 0.1667, 0.4543], ["N", 0.8333, 0.5, 0.4543], ["N", 0.0, 0.8333, 0.4543], ["N", 1.0, 0.3333, 0.4543], ["Ga", 0.1667, 0.6667, 0.4143], ["Ga", 0.3333, 1.0, 0.4143], ["Ga", 0.1667, 0.1667, 0.4143], ["Ga", 0.3333, 0.5, 0.4143], ["Ga", 0.5, 0.8333, 0.4143], ["Ga", 0.5, 0.3333, 0.4143], ["Ga", 0.6667, 0.6667, 0.4143], ["Ga", 0.8333, 1.0, 0.4143], ["Ga", 0.6667, 0.1667, 0.4143], ["Ga", 0.8333, 0.5, 0.4143], ["Ga", 0.0, 0.8333, 0.4143], ["Ga", 1.0, 0.3333, 0.4143], ["N", 0.0, 0.5, 0.4012], ["N", 0.1667, 0.8333, 0.4012], ["N", 0.0, 0.0, 0.4012], ["N", 0.1667, 0.3333, 0.4012], ["N", 0.3333, 0.6667, 0.4012], ["N", 0.3333, 0.1667, 0.4012], ["N", 0.5, 0.5, 0.4012], ["N", 0.6667, 0.8333, 0.4012], ["N", 0.5, 0.0, 0.4012], ["N", 0.6667, 0.3333, 0.4012], ["N", 0.8333, 0.6667, 0.4012], ["N", 0.8333, 0.1667, 0.4012], ["Ga", 0.0, 0.5, 0.3612], ["Ga", 0.1667, 0.8333, 0.3612], ["Ga", 0.0, 0.0, 0.3612], ["Ga", 0.1667, 0.3333, 0.3612], ["Ga", 0.3333, 0.6667, 0.3612], ["Ga", 0.3333, 0.1667, 0.3612], ["Ga", 0.5, 0.5, 0.3612], ["Ga", 0.6667, 0.8333, 0.3612], ["Ga", 0.5, 0.0, 0.3612], ["Ga", 0.6667, 0.3333, 0.3612], ["Ga", 0.8333, 0.6667, 0.3612], ["Ga", 0.8333, 0.1667, 0.3612], ["N", 0.1667, 0.6667, 0.3481], ["N", 0.3333, 1.0, 0.3481], ["N", 0.1667, 0.1667, 0.3481], ["N", 0.3333, 0.5, 0.3481], ["N", 0.5, 0.8333, 0.3481], ["N", 0.5, 0.3333, 0.3481], ["N", 0.6667, 0.6667, 0.3481], ["N", 0.8333, 1.0, 0.3481], ["N", 0.6667, 0.1667, 0.3481], ["N", 0.8333, 0.5, 0.3481], ["N", 0.0, 0.8333, 0.3481], ["N", 1.0, 0.3333, 0.3481], ["H", 0.3333, 1.0, 0.3272], ["H", 0.1667, 0.1667, 0.3272], ["H", 0.3333, 0.5, 0.3272], ["H", 0.5, 0.8333, 0.3272], ["H", 0.6667, 0.6667, 0.3272], ["H", 0.6667, 0.1667, 0.3272], ["H", 0.8333, 0.5, 0.3272], ["H", 0.0, 0.8333, 0.3272], ["H", 1.0, 0.3333, 0.3272], ["Ga", 0.0064, 0.5033, 0.9994], ["Ga", 0.1716, 0.8326, 0.9985], ["Ga", 0.9941, 0.9902, 0.9999], ["Ga", 0.1626, 0.3294, 0.0001], ["Ga", 0.3363, 0.6659, 0.0022], ["Ga", 0.3349, 0.166, 0.0004], ["Ga", 0.4984, 0.4969, 0.9995], ["Ga", 0.6698, 0.8351, 0.9986], ["Ga", 0.509, 0.0051, 0.9994], ["Ga", 0.6693, 0.3315, 0.0024], ["Ga", 0.8319, 0.6641, 0.9981], ["Ga", 0.8403, 0.1694, 0.0028], ["N", 0.1703, 0.6686, 0.0134], ["N", 0.3387, 0.0006, 0.0119], ["N", 0.1635, 0.1612, 0.0125], ["N", 0.3328, 0.4958, 0.013], ["N", 0.5047, 0.8364, 0.0128], ["N", 0.5008, 0.3324, 0.0137], ["N", 0.6655, 0.6661, 0.0121], ["N", 0.8319, 0.9982, 0.0139], ["N", 0.6699, 0.1664, 0.0144], ["N", 0.8377, 0.5014, 0.0124], ["N", 0.0032, 0.8255, 0.0129], ["N", 0.0055, 0.3391, 0.0144], ["Ga", 0.1666, 0.6672, 0.053], ["Ga", 0.3339, 0.9996, 0.0525], ["Ga", 0.1657, 0.1656, 0.0527], ["Ga", 0.3333, 0.4989, 0.053], ["Ga", 0.5016, 0.8346, 0.0529], ["Ga", 0.4998, 0.3333, 0.0533], ["Ga", 0.6668, 0.6669, 0.0523], ["Ga", 0.833, 0.9991, 0.0533], ["Ga", 0.6666, 0.1661, 0.0537], ["Ga", 0.8348, 0.5013, 0.0526], ["Ga", 0.0005, 0.8317, 0.0525], ["Ga", 0.0014, 0.3349, 0.0536], ["N", 0.0, 0.5, 0.0662], ["N", 0.1667, 0.8333, 0.0662], ["N", 0.0, 0.0, 0.0662], ["N", 0.1667, 0.3333, 0.0662], ["N", 0.3333, 0.6667, 0.0662], ["N", 0.3333, 0.1667, 0.0662], ["N", 0.5, 0.5, 0.0662], ["N", 0.6667, 0.8333, 0.0662], ["N", 0.5, 0.0, 0.0662], ["N", 0.6667, 0.3333, 0.0662], ["N", 0.8333, 0.6667, 0.0662], ["N", 0.8333, 0.1667, 0.0662], ["Ga", 0.0, 0.5, 0.1062], ["Ga", 0.1667, 0.8333, 0.1062], ["Ga", 0.0, 0.0, 0.1062], ["Ga", 0.1667, 0.3333, 0.1062], ["Ga", 0.3333, 0.6667, 0.1062], ["Ga", 0.3333, 0.1667, 0.1062], ["Ga", 0.5, 0.5, 0.1062], ["Ga", 0.6667, 0.8333, 0.1062], ["Ga", 0.5, 0.0, 0.1062], ["Ga", 0.6667, 0.3333, 0.1062], ["Ga", 0.8333, 0.6667, 0.1062], ["Ga", 0.8333, 0.1667, 0.1062], ["N", 0.1667, 0.6667, 0.1193], ["N", 0.3333, 1.0, 0.1193], ["N", 0.1667, 0.1667, 0.1193], ["N", 0.3333, 0.5, 0.1193], ["N", 0.5, 0.8333, 0.1193], ["N", 0.5, 0.3333, 0.1193], ["N", 0.6667, 0.6667, 0.1193], ["N", 0.8333, 1.0, 0.1193], ["N", 0.6667, 0.1667, 0.1193], ["N", 0.8333, 0.5, 0.1193], ["N", 0.0, 0.8333, 0.1193], ["N", 1.0, 0.3333, 0.1193], ["Ga", 0.1667, 0.6667, 0.1593], ["Ga", 0.3333, 1.0, 0.1593], ["Ga", 0.1667, 0.1667, 0.1593], ["Ga", 0.3333, 0.5, 0.1593], ["Ga", 0.5, 0.8333, 0.1593], ["Ga", 0.5, 0.3333, 0.1593], ["Ga", 0.6667, 0.6667, 0.1593], ["Ga", 0.8333, 1.0, 0.1593], ["Ga", 0.6667, 0.1667, 0.1593], ["Ga", 0.8333, 0.5, 0.1593], ["Ga", 0.0, 0.8333, 0.1593], ["Ga", 1.0, 0.3333, 0.1593], ["N", 0.0, 0.5, 0.1724], ["N", 0.1667, 0.8333, 0.1724], ["N", 0.0, 0.0, 0.1724], ["N", 0.1667, 0.3333, 0.1724], ["N", 0.3333, 0.6667, 0.1724], ["N", 0.3333, 0.1667, 0.1724], ["N", 0.5, 0.5, 0.1724], ["N", 0.6667, 0.8333, 0.1724], ["N", 0.5, 0.0, 0.1724], ["N", 0.6667, 0.3333, 0.1724], ["N", 0.8333, 0.6667, 0.1724], ["N", 0.8333, 0.1667, 0.1724], ["Ga", 0.0, 0.5, 0.2124], ["Ga", 0.1667, 0.8333, 0.2124], ["Ga", 0.0, 0.0, 0.2124], ["Ga", 0.1667, 0.3333, 0.2124], ["Ga", 0.3333, 0.6667, 0.2124], ["Ga", 0.3333, 0.1667, 0.2124], ["Ga", 0.5, 0.5, 0.2124], ["Ga", 0.6667, 0.8333, 0.2124], ["Ga", 0.5, 0.0, 0.2124], ["Ga", 0.6667, 0.3333, 0.2124], ["Ga", 0.8333, 0.6667, 0.2124], ["Ga", 0.8333, 0.1667, 0.2124], ["N", 0.1667, 0.6667, 0.2254], ["N", 0.3333, 1.0, 0.2254], ["N", 0.1667, 0.1667, 0.2254], ["N", 0.3333, 0.5, 0.2254], ["N", 0.5, 0.8333, 0.2254], ["N", 0.5, 0.3333, 0.2254], ["N", 0.6667, 0.6667, 0.2254], ["N", 0.8333, 1.0, 0.2254], ["N", 0.6667, 0.1667, 0.2254], ["N", 0.8333, 0.5, 0.2254], ["N", 0.0, 0.8333, 0.2254], ["N", 1.0, 0.3333, 0.2254], ["H", 0.3333, 1.0, 0.2463], ["H", 0.1667, 0.1667, 0.2463], ["H", 0.3333, 0.5, 0.2463], ["H", 0.5, 0.8333, 0.2463], ["H", 0.6667, 0.6667, 0.2463], ["H", 0.6667, 0.1667, 0.2463], ["H", 0.8333, 0.5, 0.2463], ["H", 0.0, 0.8333, 0.2463], ["H", 1.0, 0.3333, 0.2463], ["Ge", 0.33, 0.9648, 0.6816], ["Ge", 0.3097, 0.5171, 0.6282], ["Ga", 0.632, 0.4469, 0.9463], ["O", 0.5489, 0.048, 0.8581], ["Ga", 0.6684, 0.6888, 0.6288], ["O", 0.8294, 0.3497, 0.656], ["O", 0.7278, 0.488, 0.6661], ["O", 0.3605, 0.7898, 0.9194], ["O", 0.7279, 0.0106, 0.8178], ["O", 0.3512, 0.6817, 0.9649], ["O", 0.0684, 0.259, 0.8853], ["O", 0.8208, 0.2781, 0.7068], ["O", 0.5929, 0.7297, 0.7945], ["Ga", 0.3014, 0.309, 0.9476], ["Ga", 0.8478, 0.1947, 0.6515], ["Ga", 0.7968, 0.7931, 0.946], ["Ge", 0.9102, 0.5853, 0.7602], ["O", 0.0426, 0.5195, 0.9614], ["O", 0.0531, 0.0243, 0.6118], ["O", 0.3656, 0.4076, 0.8009], ["Ge", 0.6551, 0.9775, 0.8529], ["O", 0.791, 0.9759, 0.7091], ["Ge", 0.914, 0.1189, 0.8074], ["O", 0.4417, 0.2697, 0.7475], ["Ge", 0.3709, 0.6864, 0.8525], ["O", 0.8601, 0.2007, 0.9665], ["O", 0.1769, 0.9257, 0.6601], ["O", 0.3409, 0.1423, 0.6102], ["Ga", 0.8042, 0.8117, 0.7082], ["O", 0.4454, 0.9181, 0.7989], ["O", 0.3248, 0.5303, 0.8705], ["O", 0.475, 0.4522, 0.9619], ["O", 0.8852, 0.7304, 0.7752], ["O", 0.208, 0.9766, 0.7805], ["Ga", 0.495, 0.8374, 0.9472], ["Ga", 0.2025, 0.6604, 0.9425], ["Ge", 0.8206, 0.4917, 0.6336], ["O", 0.1973, 0.7846, 0.6953], ["O", 0.5945, 0.3697, 0.9136], ["O", 0.4338, 0.3481, 0.6542], ["O", 0.9648, 0.2051, 0.7426], ["O", 0.3307, 0.6315, 0.8183], ["Ga", 0.9992, 0.3478, 0.942], ["O", 0.152, 0.3176, 0.9619], ["O", 0.7788, 0.6142, 0.6126], ["O", 0.5533, 0.0003, 0.6078], ["O", 0.4815, 0.55, 0.6108], ["O", 0.7684, 0.6206, 0.9609], ["Ga", 0.597, 0.9058, 0.7884], ["O", 0.7118, 0.8432, 0.6101], ["O", 0.9704, 0.563, 0.6951], ["O", 0.678, 0.0282, 0.6609], ["O", 0.602, 0.3109, 0.707], ["Ga", 0.491, 0.2561, 0.6343], ["Ge", 0.8804, 0.3002, 0.7405], ["O", 0.4616, 0.0408, 0.7509], ["O", 0.4617, 0.0956, 0.653], ["O", 0.5535, 0.0189, 0.9603], ["O", 0.9647, 0.505, 0.6088], ["O", 0.2898, 0.6396, 0.6063], ["O", 0.7879, 0.5237, 0.7325], ["O", 0.6692, 0.7157, 0.7353], ["O", 0.9554, 0.9328, 0.736], ["O", 0.3752, 0.6079, 0.7604], ["Ge", 0.4662, 0.1498, 0.724], ["O", 0.4975, 0.7671, 0.6997], ["O", 0.4405, 0.2399, 0.8595], ["O", 0.6899, 0.9707, 0.7567], ["O", 0.555, 0.7952, 0.8558], ["O", 0.0012, 0.1873, 0.661], ["Ge", 0.8173, 0.3362, 0.7978], ["Ge", 0.408, 0.5785, 0.7936], ["Ge", 0.3815, 0.0163, 0.7826], ["O", 0.2543, 0.5787, 0.711], ["O", 0.2871, 0.7765, 0.8616], ["Ga", 0.6222, 0.9545, 0.699], ["O", 0.1953, 0.3474, 0.6115], ["Ge", 0.0212, 0.8932, 0.9032], ["O", 0.8407, 0.2846, 0.9203], ["O", 0.4862, 0.4925, 0.7109], ["O", 0.1184, 0.8053, 0.9033], ["O", 0.9338, 0.9158, 0.9671], ["Ga", 0.5922, 0.4426, 0.7334], ["O", 0.6068, 0.4958, 0.7717], ["O", 0.0718, 0.7267, 0.7464], ["O", 0.1595, 0.4819, 0.9196], ["O", 0.3749, 0.0545, 0.9095], ["O", 0.9457, 0.2861, 0.8003], ["O", 0.6452, 0.8157, 0.9588], ["O", 0.2044, 0.8363, 0.9604], ["Ga", 0.1876, 0.9805, 0.625], ["O", 0.6629, 0.3164, 0.9649], ["O", 0.8033, 0.0384, 0.8732], ["Ga", 0.712, 0.1964, 0.9468], ["Ge", 0.2227, 0.409, 0.8949], ["O", 0.8854, 0.1782, 0.6126], ["Ga", 0.5277, 0.5069, 0.6736], ["O", 0.9271, 0.0181, 0.7819], ["Ga", 0.052, 0.8818, 0.7603], ["O", 0.0285, 0.974, 0.8718], ["Ga", 0.3268, 0.6651, 0.6776], ["O", 0.9996, 0.4779, 0.7471], ["Ga", 0.7035, 0.689, 0.7713], ["Ga", 0.048, 0.1773, 0.6269], ["O", 0.4996, 0.022, 0.7013], ["Ga", 0.1206, 0.6181, 0.7219], ["O", 0.4544, 0.1773, 0.8025], ["Ga", 0.4438, 0.2433, 0.8957], ["O", 0.027, 0.1387, 0.8331], ["O", 0.7185, 0.2889, 0.8266], ["O", 0.3241, 0.1623, 0.9621], ["O", 0.1837, 0.8269, 0.6081], ["O", 0.6657, 0.6878, 0.6656], ["Ga", 0.4538, 0.327, 0.7843], ["O", 0.7468, 0.2639, 0.7648], ["O", 0.1185, 0.0335, 0.9252], ["Ge", 0.7895, 0.4065, 0.6909], ["O", 0.8919, 0.5155, 0.7932], ["Ge", 0.9827, 0.1019, 0.8675], ["Ge", 0.8649, 0.0233, 0.7467], ["Ge", 0.0307, 0.7365, 0.6785], ["Ga", 0.451, 0.6295, 0.7264], ["Ga", 0.1334, 0.6506, 0.6255], ["O", 0.9298, 0.8054, 0.687], ["O", 0.3213, 0.3352, 0.9101], ["O", 0.3803, 0.8423, 0.658], ["Ga", 0.3042, 0.8756, 0.8922], ["O", 0.3952, 0.5595, 0.6599], ["O", 0.3118, 0.08, 0.7043], ["O", 0.1825, 0.5575, 0.6503], ["O", 0.6618, 0.3386, 0.6141], ["Ge", 0.5258, 0.9842, 0.6419], ["Ga", 0.2485, 0.9987, 0.9401], ["O", 0.8434, 0.7932, 0.911], ["O", 0.9891, 0.6604, 0.6456], ["Ga", 0.54, 0.189, 0.8389]]}, "structure_after_r2scan": {"lattice_angstrom": [[9.567, 5.524, 0.0], [-9.567, 5.524, 0.0], [0.0, 0.0, 48.92]], "sites_fractional": [["Ga", 0.9918, 0.4976, 0.5717], ["Ga", 0.1671, 0.8313, 0.5707], ["Ga", 0.9998, 1.0, 0.5744], ["Ga", 0.1704, 0.3394, 0.5724], ["Ga", 0.3322, 0.6685, 0.5701], ["Ga", 0.333, 0.1664, 0.573], ["Ga", 0.4981, 0.5085, 0.5746], ["Ga", 0.6693, 0.8368, 0.5749], ["Ga", 0.5014, 0.9995, 0.5729], ["Ga", 0.6642, 0.3342, 0.5751], ["Ga", 0.8254, 0.6616, 0.5752], ["Ga", 0.8368, 0.1682, 0.5762], ["N", 0.1612, 0.6635, 0.5587], ["N", 0.3351, 0.0009, 0.5597], ["N", 0.1668, 0.1686, 0.5607], ["N", 0.3337, 0.5015, 0.5591], ["N", 0.5023, 0.8338, 0.5599], ["N", 0.4986, 0.3378, 0.5622], ["N", 0.6659, 0.668, 0.5605], ["N", 0.8365, 0.0039, 0.561], ["N", 0.6704, 0.1707, 0.5618], ["N", 0.8256, 0.4985, 0.56], ["N", 0.9953, 0.8306, 0.5618], ["N", 0.0011, 0.335, 0.5607], ["Ga", 0.1656, 0.6658, 0.5194], ["Ga", 0.3344, 0.0005, 0.52], ["Ga", 0.1664, 0.1668, 0.5206], ["Ga", 0.3338, 0.4996, 0.5198], ["Ga", 0.5015, 0.8338, 0.5203], ["Ga", 0.5005, 0.3348, 0.5213], ["Ga", 0.6667, 0.667, 0.521], ["Ga", 0.8337, 0.0008, 0.5212], ["Ga", 0.6683, 0.1681, 0.5213], ["Ga", 0.8316, 0.5, 0.5204], ["Ga", 0.9979, 0.8326, 0.521], ["Ga", 0.9998, 0.3329, 0.5207], ["N", 0.0, 0.5, 0.5074], ["N", 0.1667, 0.8333, 0.5074], ["N", 0.0, 0.0, 0.5074], ["N", 0.1667, 0.3333, 0.5074], ["N", 0.3333, 0.6667, 0.5074], ["N", 0.3333, 0.1667, 0.5074], ["N", 0.5, 0.5, 0.5074], ["N", 0.6667, 0.8333, 0.5074], ["N", 0.5, 0.0, 0.5074], ["N", 0.6667, 0.3333, 0.5074], ["N", 0.8333, 0.6667, 0.5074], ["N", 0.8333, 0.1667, 0.5074], ["Ga", 0.0, 0.5, 0.4674], ["Ga", 0.1667, 0.8333, 0.4674], ["Ga", 0.0, 0.0, 0.4674], ["Ga", 0.1667, 0.3333, 0.4674], ["Ga", 0.3333, 0.6667, 0.4674], ["Ga", 0.3333, 0.1667, 0.4674], ["Ga", 0.5, 0.5, 0.4674], ["Ga", 0.6667, 0.8333, 0.4674], ["Ga", 0.5, 0.0, 0.4674], ["Ga", 0.6667, 0.3333, 0.4674], ["Ga", 0.8333, 0.6667, 0.4674], ["Ga", 0.8333, 0.1667, 0.4674], ["N", 0.1667, 0.6667, 0.4543], ["N", 0.3333, 1.0, 0.4543], ["N", 0.1667, 0.1667, 0.4543], ["N", 0.3333, 0.5, 0.4543], ["N", 0.5, 0.8333, 0.4543], ["N", 0.5, 0.3333, 0.4543], ["N", 0.6667, 0.6667, 0.4543], ["N", 0.8333, 1.0, 0.4543], ["N", 0.6667, 0.1667, 0.4543], ["N", 0.8333, 0.5, 0.4543], ["N", 0.0, 0.8333, 0.4543], ["N", 1.0, 0.3333, 0.4543], ["Ga", 0.1667, 0.6667, 0.4143], ["Ga", 0.3333, 1.0, 0.4143], ["Ga", 0.1667, 0.1667, 0.4143], ["Ga", 0.3333, 0.5, 0.4143], ["Ga", 0.5, 0.8333, 0.4143], ["Ga", 0.5, 0.3333, 0.4143], ["Ga", 0.6667, 0.6667, 0.4143], ["Ga", 0.8333, 1.0, 0.4143], ["Ga", 0.6667, 0.1667, 0.4143], ["Ga", 0.8333, 0.5, 0.4143], ["Ga", 0.0, 0.8333, 0.4143], ["Ga", 1.0, 0.3333, 0.4143], ["N", 0.0, 0.5, 0.4012], ["N", 0.1667, 0.8333, 0.4012], ["N", 0.0, 0.0, 0.4012], ["N", 0.1667, 0.3333, 0.4012], ["N", 0.3333, 0.6667, 0.4012], ["N", 0.3333, 0.1667, 0.4012], ["N", 0.5, 0.5, 0.4012], ["N", 0.6667, 0.8333, 0.4012], ["N", 0.5, 0.0, 0.4012], ["N", 0.6667, 0.3333, 0.4012], ["N", 0.8333, 0.6667, 0.4012], ["N", 0.8333, 0.1667, 0.4012], ["Ga", 0.0, 0.5, 0.3612], ["Ga", 0.1667, 0.8333, 0.3612], ["Ga", 0.0, 0.0, 0.3612], ["Ga", 0.1667, 0.3333, 0.3612], ["Ga", 0.3333, 0.6667, 0.3612], ["Ga", 0.3333, 0.1667, 0.3612], ["Ga", 0.5, 0.5, 0.3612], ["Ga", 0.6667, 0.8333, 0.3612], ["Ga", 0.5, 0.0, 0.3612], ["Ga", 0.6667, 0.3333, 0.3612], ["Ga", 0.8333, 0.6667, 0.3612], ["Ga", 0.8333, 0.1667, 0.3612], ["N", 0.1667, 0.6667, 0.3481], ["N", 0.3333, 1.0, 0.3481], ["N", 0.1667, 0.1667, 0.3481], ["N", 0.3333, 0.5, 0.3481], ["N", 0.5, 0.8333, 0.3481], ["N", 0.5, 0.3333, 0.3481], ["N", 0.6667, 0.6667, 0.3481], ["N", 0.8333, 1.0, 0.3481], ["N", 0.6667, 0.1667, 0.3481], ["N", 0.8333, 0.5, 0.3481], ["N", 0.0, 0.8333, 0.3481], ["N", 1.0, 0.3333, 0.3481], ["H", 0.3333, 1.0, 0.3272], ["H", 0.1667, 0.1667, 0.3272], ["H", 0.3333, 0.5, 0.3272], ["H", 0.5, 0.8333, 0.3272], ["H", 0.6667, 0.6667, 0.3272], ["H", 0.6667, 0.1667, 0.3272], ["H", 0.8333, 0.5, 0.3272], ["H", 0.0, 0.8333, 0.3272], ["H", 1.0, 0.3333, 0.3272], ["Ga", 0.0033, 0.5037, 0.9996], ["Ga", 0.1719, 0.8312, 0.9995], ["Ga", 0.9893, 0.9861, 0.0009], ["Ga", 0.1594, 0.3286, 0.0002], ["Ga", 0.3364, 0.6653, 0.0021], ["Ga", 0.3329, 0.1645, 0.0002], ["Ga", 0.495, 0.4947, 0.9995], ["Ga", 0.6767, 0.835, 0.9968], ["Ga", 0.5086, 0.0034, 0.9994], ["Ga", 0.6682, 0.3325, 0.002], ["Ga", 0.8292, 0.672, 0.9963], ["Ga", 0.8381, 0.1702, 0.0034], ["N", 0.1698, 0.6669, 0.0135], ["N", 0.3389, 0.0004, 0.0119], ["N", 0.161, 0.1595, 0.0121], ["N", 0.3301, 0.4942, 0.013], ["N", 0.5067, 0.8355, 0.0121], ["N", 0.4985, 0.3307, 0.0134], ["N", 0.6606, 0.6625, 0.0121], ["N", 0.8317, 0.0013, 0.0145], ["N", 0.6679, 0.1669, 0.0144], ["N", 0.8357, 0.5048, 0.0116], ["N", 0.006, 0.8271, 0.0133], ["N", 0.0033, 0.3398, 0.0144], ["Ga", 0.1665, 0.6668, 0.0531], ["Ga", 0.3341, 0.9997, 0.0525], ["Ga", 0.1653, 0.1653, 0.0526], ["Ga", 0.3332, 0.499, 0.053], ["Ga", 0.5025, 0.8346, 0.0524], ["Ga", 0.4997, 0.3334, 0.0532], ["Ga", 0.6663, 0.6666, 0.0521], ["Ga", 0.8323, 0.9992, 0.0536], ["Ga", 0.6662, 0.1662, 0.0537], ["Ga", 0.8346, 0.5023, 0.0521], ["Ga", 0.0005, 0.8315, 0.0528], ["Ga", 0.0011, 0.3351, 0.0537], ["N", 0.0, 0.5, 0.0662], ["N", 0.1667, 0.8333, 0.0662], ["N", 0.0, 0.0, 0.0662], ["N", 0.1667, 0.3333, 0.0662], ["N", 0.3333, 0.6667, 0.0662], ["N", 0.3333, 0.1667, 0.0662], ["N", 0.5, 0.5, 0.0662], ["N", 0.6667, 0.8333, 0.0662], ["N", 0.5, 0.0, 0.0662], ["N", 0.6667, 0.3333, 0.0662], ["N", 0.8333, 0.6667, 0.0662], ["N", 0.8333, 0.1667, 0.0662], ["Ga", 0.0, 0.5, 0.1062], ["Ga", 0.1667, 0.8333, 0.1062], ["Ga", 0.0, 0.0, 0.1062], ["Ga", 0.1667, 0.3333, 0.1062], ["Ga", 0.3333, 0.6667, 0.1062], ["Ga", 0.3333, 0.1667, 0.1062], ["Ga", 0.5, 0.5, 0.1062], ["Ga", 0.6667, 0.8333, 0.1062], ["Ga", 0.5, 0.0, 0.1062], ["Ga", 0.6667, 0.3333, 0.1062], ["Ga", 0.8333, 0.6667, 0.1062], ["Ga", 0.8333, 0.1667, 0.1062], ["N", 0.1667, 0.6667, 0.1193], ["N", 0.3333, 1.0, 0.1193], ["N", 0.1667, 0.1667, 0.1193], ["N", 0.3333, 0.5, 0.1193], ["N", 0.5, 0.8333, 0.1193], ["N", 0.5, 0.3333, 0.1193], ["N", 0.6667, 0.6667, 0.1193], ["N", 0.8333, 1.0, 0.1193], ["N", 0.6667, 0.1667, 0.1193], ["N", 0.8333, 0.5, 0.1193], ["N", 0.0, 0.8333, 0.1193], ["N", 1.0, 0.3333, 0.1193], ["Ga", 0.1667, 0.6667, 0.1593], ["Ga", 0.3333, 1.0, 0.1593], ["Ga", 0.1667, 0.1667, 0.1593], ["Ga", 0.3333, 0.5, 0.1593], ["Ga", 0.5, 0.8333, 0.1593], ["Ga", 0.5, 0.3333, 0.1593], ["Ga", 0.6667, 0.6667, 0.1593], ["Ga", 0.8333, 1.0, 0.1593], ["Ga", 0.6667, 0.1667, 0.1593], ["Ga", 0.8333, 0.5, 0.1593], ["Ga", 0.0, 0.8333, 0.1593], ["Ga", 1.0, 0.3333, 0.1593], ["N", 0.0, 0.5, 0.1724], ["N", 0.1667, 0.8333, 0.1724], ["N", 0.0, 0.0, 0.1724], ["N", 0.1667, 0.3333, 0.1724], ["N", 0.3333, 0.6667, 0.1724], ["N", 0.3333, 0.1667, 0.1724], ["N", 0.5, 0.5, 0.1724], ["N", 0.6667, 0.8333, 0.1724], ["N", 0.5, 0.0, 0.1724], ["N", 0.6667, 0.3333, 0.1724], ["N", 0.8333, 0.6667, 0.1724], ["N", 0.8333, 0.1667, 0.1724], ["Ga", 0.0, 0.5, 0.2124], ["Ga", 0.1667, 0.8333, 0.2124], ["Ga", 0.0, 0.0, 0.2124], ["Ga", 0.1667, 0.3333, 0.2124], ["Ga", 0.3333, 0.6667, 0.2124], ["Ga", 0.3333, 0.1667, 0.2124], ["Ga", 0.5, 0.5, 0.2124], ["Ga", 0.6667, 0.8333, 0.2124], ["Ga", 0.5, 0.0, 0.2124], ["Ga", 0.6667, 0.3333, 0.2124], ["Ga", 0.8333, 0.6667, 0.2124], ["Ga", 0.8333, 0.1667, 0.2124], ["N", 0.1667, 0.6667, 0.2254], ["N", 0.3333, 1.0, 0.2254], ["N", 0.1667, 0.1667, 0.2254], ["N", 0.3333, 0.5, 0.2254], ["N", 0.5, 0.8333, 0.2254], ["N", 0.5, 0.3333, 0.2254], ["N", 0.6667, 0.6667, 0.2254], ["N", 0.8333, 1.0, 0.2254], ["N", 0.6667, 0.1667, 0.2254], ["N", 0.8333, 0.5, 0.2254], ["N", 0.0, 0.8333, 0.2254], ["N", 1.0, 0.3333, 0.2254], ["H", 0.3333, 1.0, 0.2463], ["H", 0.1667, 0.1667, 0.2463], ["H", 0.3333, 0.5, 0.2463], ["H", 0.5, 0.8333, 0.2463], ["H", 0.6667, 0.6667, 0.2463], ["H", 0.6667, 0.1667, 0.2463], ["H", 0.8333, 0.5, 0.2463], ["H", 0.0, 0.8333, 0.2463], ["H", 1.0, 0.3333, 0.2463], ["Ge", 0.3331, 0.9651, 0.6819], ["Ge", 0.3104, 0.5226, 0.6286], ["Ga", 0.616, 0.432, 0.9457], ["O", 0.5354, 0.0467, 0.8576], ["Ga", 0.666, 0.6898, 0.6292], ["O", 0.831, 0.3561, 0.6561], ["O", 0.7209, 0.4891, 0.6656], ["O", 0.34, 0.7849, 0.9193], ["O", 0.704, 0.0079, 0.8156], ["O", 0.3393, 0.6762, 0.9646], ["O", 0.0677, 0.2785, 0.8747], ["O", 0.8147, 0.279, 0.7072], ["O", 0.5833, 0.7315, 0.791], ["Ga", 0.292, 0.3064, 0.9474], ["Ga", 0.85, 0.1996, 0.6519], ["Ga", 0.7676, 0.7712, 0.9443], ["Ge", 0.9107, 0.5835, 0.7621], ["O", 0.0326, 0.5131, 0.9614], ["O", 0.053, 0.0271, 0.6124], ["O", 0.3649, 0.4059, 0.802], ["Ge", 0.6422, 0.9782, 0.8513], ["O", 0.7761, 0.958, 0.7076], ["Ge", 0.8896, 0.0991, 0.8055], ["O", 0.4454, 0.2772, 0.7474], ["Ge", 0.3655, 0.6847, 0.8529], ["O", 0.8522, 0.1944, 0.9668], ["O", 0.1784, 0.9257, 0.6606], ["O", 0.34, 0.1418, 0.6106], ["Ga", 0.7678, 0.7861, 0.6993], ["O", 0.4314, 0.91, 0.7972], ["O", 0.3342, 0.5402, 0.8736], ["O", 0.4637, 0.4457, 0.9618], ["O", 0.8867, 0.7308, 0.7754], ["O", 0.2023, 0.9743, 0.7804], ["Ga", 0.479, 0.8315, 0.9463], ["Ga", 0.1896, 0.655, 0.9431], ["Ge", 0.8194, 0.4935, 0.6338], ["O", 0.1961, 0.7791, 0.6954], ["O", 0.5677, 0.3545, 0.9132], ["O", 0.4265, 0.3495, 0.6529], ["O", 0.9503, 0.1958, 0.7428], ["O", 0.3275, 0.626, 0.819], ["Ga", 0.9899, 0.3415, 0.9423], ["O", 0.1426, 0.3128, 0.9621], ["O", 0.7776, 0.6174, 0.6132], ["O", 0.5345, 0.9905, 0.6087], ["O", 0.4838, 0.5558, 0.6114], ["O", 0.7519, 0.6046, 0.9589], ["Ga", 0.5827, 0.9025, 0.785], ["O", 0.7117, 0.8449, 0.6107], ["O", 0.9582, 0.5656, 0.6959], ["O", 0.6887, 0.0366, 0.659], ["O", 0.5992, 0.3194, 0.7062], ["Ga", 0.4896, 0.2559, 0.6347], ["Ge", 0.8715, 0.2969, 0.7411], ["O", 0.4592, 0.0461, 0.7508], ["O", 0.4665, 0.102, 0.6545], ["O", 0.5434, 0.0134, 0.9599], ["O", 0.9635, 0.508, 0.6088], ["O", 0.2903, 0.6435, 0.6066], ["O", 0.7831, 0.5052, 0.7361], ["O", 0.6829, 0.6991, 0.7325], ["O", 0.9822, 0.9569, 0.7358], ["O", 0.3475, 0.5886, 0.7612], ["Ge", 0.4681, 0.1577, 0.7237], ["O", 0.4722, 0.7522, 0.7051], ["O", 0.4247, 0.2361, 0.8586], ["O", 0.6638, 0.9588, 0.7509], ["O", 0.5485, 0.7973, 0.8561], ["O", 0.009, 0.202, 0.6613], ["Ge", 0.8151, 0.3322, 0.7995], ["Ge", 0.4029, 0.5741, 0.7936], ["Ge", 0.375, 0.017, 0.7822], ["O", 0.224, 0.5529, 0.7088], ["O", 0.2747, 0.7689, 0.8615], ["Ga", 0.5954, 0.934, 0.7142], ["O", 0.1993, 0.353, 0.6117], ["Ge", 0.0028, 0.8886, 0.9049], ["O", 0.8321, 0.2743, 0.9201], ["O", 0.468, 0.4825, 0.711], ["O", 0.0926, 0.7954, 0.9018], ["O", 0.8641, 0.858, 0.9753], ["Ga", 0.595, 0.4582, 0.7341], ["O", 0.5994, 0.5041, 0.7725], ["O", 0.0712, 0.7226, 0.747], ["O", 0.1455, 0.4701, 0.919], ["O", 0.3421, 0.044, 0.9085], ["O", 0.9383, 0.2747, 0.8035], ["O", 0.6263, 0.8066, 0.9567], ["O", 0.1942, 0.8294, 0.961], ["Ga", 0.1865, 0.9815, 0.6256], ["O", 0.6531, 0.3072, 0.9646], ["O", 0.7958, 0.0447, 0.8706], ["Ga", 0.7036, 0.1879, 0.9467], ["Ge", 0.2097, 0.4045, 0.8932], ["O", 0.8905, 0.1843, 0.6124], ["Ga", 0.5153, 0.5004, 0.6742], ["O", 0.8688, 0.9837, 0.7796], ["Ga", 0.0513, 0.8797, 0.7588], ["O", 0.0408, 0.0027, 0.8773], ["Ga", 0.3175, 0.6687, 0.678], ["O", 0.9971, 0.4719, 0.7483], ["Ga", 0.7079, 0.6974, 0.7699], ["Ga", 0.0506, 0.1828, 0.6273], ["O", 0.5052, 0.0261, 0.7024], ["Ga", 0.105, 0.6098, 0.7217], ["O", 0.4506, 0.1773, 0.8023], ["Ga", 0.417, 0.2333, 0.8947], ["O", 0.9951, 0.0862, 0.8298], ["O", 0.7115, 0.2926, 0.8276], ["O", 0.3151, 0.1586, 0.9618], ["O", 0.1778, 0.8269, 0.6083], ["O", 0.6616, 0.6887, 0.6673], ["Ga", 0.4529, 0.3287, 0.7841], ["O", 0.743, 0.2538, 0.767], ["O", 0.0754, 0.9947, 0.9338], ["Ge", 0.7824, 0.4053, 0.6905], ["O", 0.8935, 0.5124, 0.795], ["Ge", 0.974, 0.1036, 0.8647], ["Ge", 0.8617, 0.0125, 0.7423], ["Ge", 0.0299, 0.7408, 0.6786], ["Ga", 0.3924, 0.5865, 0.7259], ["Ga", 0.1307, 0.6525, 0.6255], ["O", 0.9348, 0.8129, 0.6891], ["O", 0.2906, 0.3129, 0.9093], ["O", 0.3862, 0.8497, 0.6597], ["Ga", 0.2775, 0.8638, 0.8917], ["O", 0.3989, 0.5718, 0.6602], ["O", 0.3128, 0.0804, 0.7043], ["O", 0.1808, 0.5606, 0.6504], ["O", 0.6599, 0.3411, 0.6143], ["Ge", 0.5343, 0.9921, 0.6433], ["Ga", 0.2354, 0.9917, 0.9413], ["O", 0.8221, 0.7919, 0.9095], ["O", 0.9866, 0.6612, 0.646], ["Ga", 0.5313, 0.1907, 0.8388]]}, "definitions": "The barrier for holes is the channel's valence edge less the insulator's, and that for electrons is the insulator's conduction edge less the channel's. By our own rule, the glass's valence edge passes over one filled level for every 20 anions, which in oxides usually puts it 0.2 to 0.7 eV under the highest, and with nitrogen can put it further. Its conduction edge passes over up to as many empty levels that are spread over fewer than ten atoms.", "run_times": ["r²SCAN and HSE06 on the channel's crystal (4 atoms): 11 s on 16 vCPUs (Intel Xeon).", "melt, quench and vibrations of the glass with PET-MAD, 6 runs (116 atoms): 2,116 to 2,447 s each on 4 vCPUs (AMD EPYC).", "r²SCAN relaxation of the glass in the DFT code, 6 runs (116 atoms): 174 to 456 s each on 16 vCPUs (AMD EPYC, Intel Xeon).", "levels of the glass in the DFT code, once with HSE06 and twice with dielectric-dependent PBE0, 6 runs (116 atoms): 401 to 1,393 s each on 16 vCPUs (AMD EPYC).", "melt and quench of the insulator on the channel with PET-MAD, 10 runs (304 atoms): 1,415 to 4,714 s each on 16 vCPUs (AMD EPYC).", "r²SCAN relaxation of the stack in the DFT code, 10 runs (394 atoms): 307 to 777 s each on 16 vCPUs (AMD EPYC, Intel Xeon)."]}